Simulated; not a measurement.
{"formula": "NiAuSe2", "space_group": "R-3m", "property": "magnetic ground state among collinear orders", "method": {"name": "r²SCAN", "program": "dft", "known_error": "On metals of V to Ni other than oxides and halides in our tests, it told rightly whether a magnet has a net moment or is an antiferromagnet in 82 of 96, made strong magnets' net moments 14% too large on average, and gave moments to 13 of 22 that have no magnetic order. Its competing phases and elements may have used any of our builds. Put on one zero, their energies agreed within 0.13 meV per atom in nine of ten, but about one magnetic run in fifty ended in another state."}, "notes": ["The moments are spins alone, and a site's is that within a sphere whose radius is about 0.4 of its atom's shortest bond.", "The values with spin–orbit coupling rest on a further run, with no atom moved and the spins started along c. All the others leave it out.", "Plain r²SCAN's moments in the antiferromagnetic metals that we tested were about right where the measured ones are large, but 1 to 2 μB too high where those are about 2 μB or less. Plain r²SCAN also gives moments, small or large, to many metals that have no magnetic order.", "Without a U, r²SCAN can turn an insulating sulfide or selenide with moments into a metal, as r²SCAN did GaV₄S₈ in our tests, though most such metals had no gap in HSE06 either."], "caution": "Some of these results are doubtful; see the notes after them.", "structure": {"cell": {"a": 3.58, "c": 22.126}, "sites": [["Ni", "3a", 0, 0, 0], ["Au", "3b", 0, 0, 0.5], ["Se", "6c", 0, 0, 0.3906]], "relaxed_in": "r²SCAN", "starting_structure": "a calculated one from the Alexandria database"}, "values": {"magnetic_order": "antiferromagnetic", "kind_of_order_is_decided_in_this_method": true, "net_moment_μB_per_formula_unit": 0.0, "site_moments_μB": {"Ni": [0.81, -0.81]}, "with_spin_orbit": {"sizes_of_spin_moments_μB": {"Ni": 0.81}}, "without_it_on_the_same_k_points": {"sizes_of_spin_moments_μB": {"Ni": 0.81}}, "list_of_orders": [{"order": "the ground state's order (spins opposed in none of the Ni–Ni pairs at 3.59 Å, none at 6.21 Å and all at 7.66 Å)", "energy_meV_per_magnetic_atom": -17.7}, {"order": "parallel spins", "energy_meV_per_magnetic_atom": 0}, {"order": "spins opposed in 1/3 of the Ni–Ni pairs at 3.59 Å, 2/3 at 6.21 Å and 1/6 at 7.66 Å", "energy_meV_per_magnetic_atom": 41}, {"order": "spins opposed in 2/3 of the Ni–Ni pairs at 3.59 Å, 2/3 at 6.21 Å and 1/3 at 7.66 Å", "energy_meV_per_magnetic_atom": 42}]}, "ground_state": {"method": "r²SCAN", "program": "dft", "energy_above_hull_meV_per_atom": 24}, "notes_on_the_results": {"notes": ["By their coarse meshes of k-points, the list's energies can be several meV off.", "Spins are parallel out to 7.16 Å, and opposed in all of the Ni–Ni pairs at 7.66 Å and in all at 8.45 Å. The spins form alternating (001) layers, 7.4 Å apart.", "This is the lowest state found from seven collinear starts. The list's distances and energies, per Ni, are from rougher runs with fewer k-points, on the structure relaxed from parallel spins. With the two compared states relaxed and with the full k-points, this state lies 22 meV per Ni below parallel spins. The list leaves out further states, from +48 up.", "The Ni ions lie on a symmetry axis and, by a rough count from the net moment, may have their d level partly filled, and no run started from a Jahn–Teller distortion that alternates from ion to ion. So r²SCAN could have missed a gap that needs such a distortion, or an order of the orbitals or charges."]}}